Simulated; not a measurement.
{"formula": "Ag2CrZr2S6", "space_group": "P2/c", "property": "altermagnetism and spin splitting", "method": {"name": "r²SCAN", "program": "dft", "known_error": "Its classing of a given order agreed with a second analysis for all 137 antiferromagnets in our tests, so it is as sure as the calculated order and structure."}, "notes": ["These values belong to the calculated collinear order, which may well not be the real one, and another order would have others.", "The remaining notes are on the crystal's structure and ground state.", "Without a U, r²SCAN can turn an insulating sulfide or selenide with moments into a metal, as r²SCAN did GaV₄S₈ in our tests, though most such metals had no gap in HSE06 either.", "r²SCAN can give a metal moments that are too large, or that the real one lacks, and can choose the wrong order."], "caution": "The crystal's structure or ground state is in some doubt; see the notes after the results.", "values": {"is_altermagnet": false, "largest_spin_moment_within_a_sphere_μB": 2.74}, "structure": {"cell": {"a": 6.539, "b": 10.842, "c": 6.267, "beta": 90.41}, "sites": [["Ag", "2e", 0, 0.101, 0.25], ["Ag", "2e", 0, 0.73, 0.25], ["Cr", "2f", 0.5, 0.7511, 0.25], ["Zr", "2f", 0.5, 0.0826, 0.25], ["Zr", "2f", 0.5, 0.4167, 0.25], ["S", "4g", 0.2732, 0.0899, 0.9073], ["S", "4g", 0.2776, 0.2506, 0.4292], ["S", "4g", 0.284, 0.4096, 0.9093]], "relaxed_in": "r²SCAN", "starting_structure": "a calculated one from the Alexandria database"}, "ground_state": {"method": "r²SCAN", "program": "dft", "energy_above_hull_meV_per_atom": 89, "magnetic_order": "antiferromagnetic", "kind_of_order_is_decided_in_this_method": false}, "notes_on_the_results": {"notes": ["In the calculated order, spins are parallel out to 6.27 Å, and opposed in all of the Cr–Cr pairs at 6.28 Å and in all at 6.54 Å. The real crystal's pattern can be another.", "It isn't an altermagnet, since a translation takes one spin's atoms to the other's, which makes the two spins' bands the same at every k-point. None of the orders that were searched is one.", "The remaining notes are on the crystal's structure and ground state.", "The crystal's relaxation began in space group C2/m with 11 atoms in the primitive cell, and didn't keep that symmetry.", "The magnetic order is undecided, since the lowest states are too close to rank with confidence.", "Against the structure on which the magnetic orders were first compared, the lowest one's relaxation shifts atoms by up to 4.21 Å.", "The ground state's Fermi level lies about 0.4 eV above a gap of about 1.0 eV, with 4 electrons between them for every 44 atoms."]}}